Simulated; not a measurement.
{"formula": "CsYZnTe2Se", "space_group": "Cmcm", "property": "band gap", "method": {"name": "HSE06, without phonons or spin–orbit coupling, but for the values that name the coupling", "program": "dft", "known_error": "In our tests on 150 semiconductors to which it gave 1 to 4 eV, HSE06 missed the measured gap by 0.3 eV on average, and was up to about 1 eV too narrow in ionic ones."}, "notes": ["The change that spin–orbit coupling makes to the gap is from HSE06 made self-consistent with it.", "In our tests on 16 gaps under 4 eV, HSE06 with the coupling was 0.2 eV narrower than measured on average, and it can be 1 eV narrower in an ionic crystal."], "structure": {"cell": {"a": 4.298, "b": 16.381, "c": 11.215}, "sites": [["Cs", "4c", 0, 0.2696, 0.25], ["Y", "4a", 0, 0, 0], ["Zn", "4c", 0, 0.5421, 0.25], ["Te", "8f", 0, 0.3717, 0.5535], ["Se", "4c", 0, 0.9544, 0.25]], "relaxed_in": "r²SCAN+rVV10", "starting_structure": "a calculated one from the Open Quantum Materials Database"}, "values": {"band_gap_eV": 2.12, "gap_type": "direct", "valence_top_at": "Γ", "conduction_bottom_at": "Γ", "least_direct_gap_eV": 2.12, "band_gap_with_spin_orbit_eV": 1.93, "least_direct_gap_with_spin_orbit_eV": 1.93}, "ground_state": {"method": "r²SCAN+rVV10", "program": "dft", "energy_above_hull_meV_per_atom": 4, "band_gap_eV": 1.69, "band_gap_with_spin_orbit_eV": 1.53, "magnetic_order": "none"}, "run_times": {"this_property": ["HSE06 single point with band energies (12 atoms, 24 k-points, bands at 3 k-points): 34 s on 16 vCPUs (Intel Xeon).", "HSE06 single point (12 atoms, 10 k-points): 11 s on 16 vCPUs (Intel Xeon).", "HSE06+SOC single point (12 atoms, 10 k-points): 69 s on 16 vCPUs (Intel Xeon).", "Together these used 30 vCPU-minutes."]}}